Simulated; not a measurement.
{"formula": "BaNb2O6", "space_group": "Pbam", "property": "spin–orbit splittings at the band edges", "method": {"name": "r²SCAN with spin–orbit coupling", "program": "dft", "known_error": "In our tests on 11 semiconductors with no atom heavier than tellurium, r²SCAN's split-off energies were typically 5% under the measured ones (in Carrier and Wei, arXiv:cond-mat/0403409), while its gaps are usually too narrow, and its spin splittings have had only one test against measurement (Sakano et al., arXiv:1205.3005)."}, "notes": ["The bands, and so the gap, were made self-consistent with spin–orbit coupling, with no atom moved.", "The crystal has an inversion, which with time reversal keeps every level twofold, so no band's spins are split.", "Coordinates of k are in the reciprocal axes of the conventional cell.", "The remaining notes are on the crystal's structure and ground state.", "A measured crystal that otherwise matches it is reported with a distortion to a lower symmetry, which the calculated one lacks.", "In a wide-gap oxide of Ti, V, Nb, Ta, Mo or W, the gap in r²SCAN is typically 0 to 15% below the measured edge of absorption, by our tests."], "structure": {"cell": {"a": 6.13, "b": 10.47, "c": 3.897}, "sites": [["Ba", "2a", 0, 0, 0], ["Nb", "4h", 0.0447, 0.3483, 0.5], ["O", "4g", 0.0925, 0.3483, 0], ["O", "4h", 0.1136, 0.8048, 0.5], ["O", "4h", 0.1955, 0.5397, 0.5]], "relaxed_in": "r²SCAN", "starting_structure": "a measured one from the Crystallography Open Database"}, "values": {"r²SCAN_gap_without_the_coupling_eV": 3.09, "r²SCAN_gap_with_the_coupling_eV": 3.09, "valence_top_at": "zone-boundary point k = (0, 0, 0.5)", "conduction_bottom_at": "Γ", "valence_spin_splitting_meV": 0, "valence_spin_splitting_coefficient_α_eV_Å": 0, "conduction_spin_splitting_meV": 0, "conduction_spin_splitting_coefficient_α_eV_Å": 0}, "measured": ["Measured on BaNb2O6 (C2221): band gap 3.84 eV (powder, diffuse reflectance).", "Measured on BaNb2O6 (C2221): band gap 3.77 eV (powder, diffuse reflectance)."], "ground_state": {"method": "r²SCAN", "program": "dft", "energy_above_hull_meV_per_atom": 0, "magnetic_order": "none"}, "notes_on_the_results": {"notes": ["Without the coupling, neither edge is a threefold level that lies clear of the other bands, so no split-off energy is given.", "The remaining notes are on the crystal's structure and ground state.", "The crystal's relaxation began in space group P2_1/c with 18 atoms in the primitive cell, and ended within 0.03 Å of the higher symmetry of space group Pbam."]}, "run_times": {"this_property": ["r²SCAN+SOC single point with band energies (18 atoms, 36 k-points, with a search for the band edges): 11 min on 16 vCPUs (Intel Xeon)."]}}